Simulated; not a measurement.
{"formula": "TiAl2", "space_group": "I4_1/amd", "property": "electric field gradients and quadrupole couplings", "method": {"name": "r²SCAN", "program": "dft", "known_error": "In our tests on 74 crystals, 83 quadrupole couplings of various elements lay typically 10% from the measured ones, and within 25% four times in five, though small ones can be far off."}, "notes": ["The gradients are for atoms at rest. Vzz is the tensor's principal value of largest size. A coupling is the size of eQVzz/h, for the isotope's tabulated quadrupole moment Q (Stone, IAEA, INDC(NDS)-0833, 2021). A site's number counts its element's sites in the structure's order."], "caution": "Some of these results are doubtful; see the notes after them.", "structure": {"origin_choice": 2, "cell": {"a": 3.95, "c": 24.164}, "sites": [["Ti", "8e", 0, 0.25, 0.297], ["Al", "8e", 0, 0.25, 0.125], ["Al", "8e", 0, 0.25, 0.7887]], "relaxed_in": "r²SCAN", "starting_structure": "a calculated one from the Materials Project"}, "values": {"sites": {"Ti": {"Vzz_1e21_V_per_m2": -1.59, "asymmetry": 0.91, "isotope": "49Ti", "quadrupole_coupling_size_MHz": 9.5, "highest_NQR_line_MHz": 1.86}, "Al1": {"Vzz_1e21_V_per_m2": 2.47, "asymmetry": 0.43, "Vzz_axis": "at right angles to c", "isotope": "27Al", "quadrupole_coupling_size_MHz": 8.74, "highest_NQR_line_MHz": 2.53}, "Al2": {"Vzz_1e21_V_per_m2": 1.62, "asymmetry": 0.92, "Vzz_axis": "along c", "isotope": "27Al", "quadrupole_coupling_size_MHz": 5.75, "highest_NQR_line_MHz": 1.54}}}, "ground_state": {"method": "r²SCAN", "program": "dft", "energy_above_hull_meV_per_atom": 0, "magnetic_order": "none"}, "notes_on_the_results": {"notes": ["By Löwdin's projections, Al1's p orbital along the axis of Vzz holds 0.65 electrons, and the two across it 0.82 each on average; Al2's p orbital along the axis of Vzz holds 0.71 electrons, and the two across it 0.84 each on average. These counts move charge from anions to cations, so they compare only between sites with like neighbours, and to about 0.03 electron. So small an imbalance says little about the gradient.", "At Ti, a coarser mesh of k-points may change the gradient by up to a quarter, or by 0.04 × 10²¹ V/m² where it is small.", "Where the asymmetry is near 1, Vzz's sign and axis say little."]}, "run_times": {"this_property": ["r²SCAN single point with electric field gradients (12 atoms, 1,024 k-points): 6 s on 16 vCPUs (Intel Xeon).", "r²SCAN single point with electric field gradients (12 atoms, 484 k-points): 7 s on 4 vCPUs (AMD EPYC).", "r²SCAN single point (12 atoms, 484 k-points): 11 s on 4 vCPUs (AMD EPYC).", "Together these used 2.8 vCPU-minutes."]}}